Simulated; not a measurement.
{"formula": "Eu5SiO4Cl6", "space_group": "C2/c", "property": "relaxed structure and formation energy", "method": {"name": "r²SCAN", "program": "dft", "known_error": "On oxides and halides in our tests, it missed measured formation enthalpies by 0.07 eV per atom and volumes by 1% on average. Its competing phases and elements may have used any of our builds. Put on one zero, their energies agreed within 0.13 meV per atom in nine of ten, but about one magnetic run in fifty ended in another state."}, "notes": ["A learned potential took the relaxation's first steps, and DFT finished it. No distortion of lower symmetry was looked for, except any that an order of spins or orbitals brings, so the crystal may be unstable against one.", "The hull is built from a list of measured and predicted phases of these elements, in the same method. Most of those were relaxed by a learned potential and then loosely by DFT, which in a few left the potential's cell as it was.", "A label such as Eu1 counts that element's sites, in the structure's order.", "Our list of phases has no other structure of this formula, so none was compared.", "r²SCAN can make the volume of a compound of divalent Eu 5% too small.", "r²SCAN can choose the wrong magnetic order, or give one to a crystal that really has none."], "values": {"formation_energy_eV_per_atom": -2.975, "energy_above_hull_meV_per_atom": 0, "cohesive_energy_eV_per_atom": 5.15, "band_gap_eV": 1.16, "gap_is_direct": true, "least_direct_gap_eV": 1.16, "density_g_per_cm3": 5.27, "volume_Å3_per_atom": 20.96, "magnetic_order": "ferromagnetic", "kind_of_order_is_decided_in_this_method": true, "net_moment_μB_per_formula_unit": 35.0, "dimensions_of_bonding": 3, "is_polar": false, "nearest_neighbours_Å": {"Si–O": 1.63, "Eu–O": 2.42, "Eu–Cl": 2.85}, "neighbours": {"Eu1": "2 O at 2.48 Å (64° apart), 6 Cl (2 at 2.85, 2 at 2.94 and 2 at 3.21 Å) and 1 Si at 3.09 Å", "Eu2": "3 O (1 at 2.42, 1 at 2.51 and 1 at 2.70 Å), 6 Cl at 2.92 to 3.60 Å and 1 Si at 3.21 Å", "Eu3": "2 O at 2.49 and 2.53 Å (64° apart), 7 Cl at 2.92 to 3.32 Å and 1 Si at 3.08 Å", "Si": "4 O (2 at 1.63 and 2 at 1.64 Å) [SiO₄ tetrahedron, angles 106 to 119°]", "O1 and O2": "1 Si at 1.63 to 1.64 Å and 3 Eu at 2.42 to 2.70 Å", "Cl1": "6 Eu (2 at 3.03, 2 at 3.21 and 2 at 3.24 Å)", "Cl2": "4 Eu (2 at 3.05 and 2 at 3.13 Å)", "Cl3": "5 Eu at 2.85 to 3.30 Å", "Cl4": "6 Eu at 2.92 to 3.60 Å"}, "shortest_distances_of_other_pairs_Å": {"Eu–Eu": 3.78}, "lowest_mixture_of_other_formulas": [{"formula": "Eu4OCl6", "space_group": "P6_3mc", "share_of_atoms": 0.516, "formation_energy_eV_per_atom": -2.846, "structure_is_from": "the Materials Project"}, {"formula": "Eu2SiO3Cl2", "space_group": "I4/m", "share_of_atoms": 0.375, "formation_energy_eV_per_atom": -3.056, "structure_is_from": "the Materials Project"}, {"formula": "Eu2SiO4", "space_group": "P2_1/c", "share_of_atoms": 0.109, "formation_energy_eV_per_atom": -3.23, "structure_is_from": "the Materials Project"}], "energy_above_that_mixture_meV_per_atom": -8}, "measured": ["Measured at an unlisted temperature: a = 9.004 Å, b = 14.017 Å, c = 11.123 Å and β = 103.51° (Jacobsen et al., Zeitschrift für anorganische und allgemeine Chemie 620, 451, 1994; COD 1535966). The relaxed volume is 1.7% smaller. In the measured cell, the relaxed fractional coordinates put every atom within 0.04 Å of its measured place.", "Measured: volume 21.33 Å³/atom (diffraction)."], "structure": {"cell": {"a": 8.918, "b": 13.93, "c": 11.102, "beta": 103.41}, "sites": [["Eu", "4e", 0, 0.7004, 0.25], ["Eu", "8f", 0.054, 0.1293, 0.4812], ["Eu", "8f", 0.1519, 0.4212, 0.1316], ["Si", "4e", 0, 0.9223, 0.25], ["O", "8f", 0.0818, 0.0187, 0.8744], ["O", "8f", 0.1291, 0.1484, 0.7126], ["Cl", "4c", 0.25, 0.25, 0], ["Cl", "4e", 0, 0.2546, 0.25], ["Cl", "8f", 0.1307, 0.3507, 0.5477], ["Cl", "8f", 0.176, 0.4694, 0.8601]], "relaxed_in": "r²SCAN", "before_relaxation": {"source": "a measured one from the Crystallography Open Database", "space_group": "C2/c", "cell": {"a": 9.004, "b": 14.017, "c": 11.123, "beta": 103.51}, "sites": [["Eu", "4e", 0, 0.6997, 0.25], ["Eu", "8f", 0.0553, 0.1291, 0.4808], ["Eu", "8f", 0.1527, 0.4204, 0.132], ["Si", "4e", 0, 0.9215, 0.25], ["O", "8f", 0.0821, 0.0212, 0.8738], ["O", "8f", 0.1287, 0.1488, 0.7132], ["Cl", "4c", 0.25, 0.25, 0], ["Cl", "4e", 0, 0.2547, 0.25], ["Cl", "8f", 0.1295, 0.3509, 0.5473], ["Cl", "8f", 0.1758, 0.47, 0.8607]]}}, "notes_on_the_results": {"notes": ["Through its 2 O and 6 Cl, Eu1 shares faces with 6 Eu, edges with 4 Eu and 1 Si, and corners with 6 Eu. Through its 3 O and 6 Cl, Eu2 shares faces with 5 Eu, edges with 4 Eu and 1 Si, and corners with 8 Eu and 1 Si. Through its 2 O and 7 Cl, Eu3 shares faces with 7 Eu, edges with 3 Eu and 1 Si, and corners with 7 Eu. Through its 4 O, Si shares edges with 5 Eu, and corners with 2 Eu.", "The formation energy is relative to distorted bcc Eu (antiferromagnetic in r²SCAN), diamond Si, O₂ molecules and Cl₂ molecules.", "The relaxed crystal is itself among the listed phases, one from the Materials Project, and the Materials Project or the COD lists a sample in its space group.", "The band gap is direct, at Γ. Both edges of the gap belong to the majority spin. r²SCAN puts europium's filled 4f states too high, so the real gap may be much wider than r²SCAN's."]}, "run_times": {"relaxation_and_ground_state": ["The learned potential PET-OMat, first guess at the structure, which DFT may not use (32 atoms): 12 s on 4 vCPUs (AMD EPYC).", "r²SCAN single point, 90 runs (spin-polarised): from 14 s (32 atoms, 18 k-points, light settings) to 2.0 min (32 atoms, 72 k-points) on 16 vCPUs (AMD EPYC), summing to 42 min.", "r²SCAN relaxation (32 atoms, 18 k-points, spin-polarised, 5 steps): 39 s on 16 vCPUs (AMD EPYC).", "r²SCAN single point with band energies, 2 runs (32 atoms, 72 k-points, spin-polarised): 71 s (bands at 20 k-points) and 1.7 min (bands at 51 k-points) on 16 vCPUs (AMD EPYC).", "Together these used 12 vCPU-hours."]}}